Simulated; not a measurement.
{"formula": "Lu2Ta2O7Cl2", "space_group": "C2/m", "property": "refractive index and optical absorption", "method": {"name": "r²SCAN by independent particles, moved to HSE06's gap, without excitons, local fields, phonons or spin–orbit coupling", "program": "dft", "known_error": "In our tests on 54 crystals with direct gaps over 1.2 eV, it missed the refractive index measured below the gap by 3% on average, while Abbe numbers were about a quarter too high, and absorption near the edge was often only half the measured."}, "notes": ["r²SCAN puts lutetium's filled 4f level too high, so it may form the valence top here or mix into it, where a real crystal's doesn't.", "The onsets share the error of HSE06's gap. In our tests on 35 oxides of early transition metals to which it gave over 4 eV, HSE06's gap was always wider than the measured one, mostly an edge of absorption, by 1.0 eV on average.", "The remaining notes are on the crystal's structure and ground state.", "In a wide-gap oxide of Ti, V, Nb, Ta, Mo or W, the gap in r²SCAN is typically 0 to 15% below the measured edge of absorption, by our tests."], "values": {"refractive_index_at_long_wavelengths": 2.08, "electronic_permittivity": 4.32, "refractive_index_at_589_nm": 2.12, "refractive_index_at_589_nm_by_polarisation": {"at 46° from c": 2.1, "at 21° from a": 2.13, "along b": 2.13}, "birefringence_at_long_wavelengths": 0.03, "birefringence_at_589_nm": 0.035, "abbe_number": 37, "onset_of_direct_absorption_at_1_per_μm_eV": 4.78, "onset_above_band_gap_eV": 0.24, "onset_of_direct_absorption_at_10_per_μm_eV": 5.56, "direct_absorption_at_589_nm_per_μm": 0, "efficiency_of_an_ideal_solar_cell_0.5_μm_thick_by_direct_absorption_percent": 0.0}, "structure": {"cell": {"a": 15.194, "b": 3.85, "c": 6.752, "beta": 114.56}, "sites": [["Lu", "4i", 0.3013, 0, 0.341], ["Ta", "4i", 0.0354, 0, 0.3046], ["O", "2a", 0, 0, 0], ["O", "4i", 0.0834, 0, 0.6611], ["O", "4i", 0.1811, 0, 0.4443], ["O", "4i", 0.4459, 0, 0.6457], ["Cl", "4i", 0.3184, 0, 0.9353]], "relaxed_in": "r²SCAN", "starting_structure": "a guess, made by putting other elements into another crystal's structure, and relaxing or resizing it with learned potentials"}, "ground_state": {"method": "r²SCAN", "program": "dft", "energy_above_hull_meV_per_atom": 27, "magnetic_order": "none"}, "notes_on_the_results": {"notes": ["Every transition is moved up by 0.94 eV, which makes the least direct gap 4.64 eV, as in HSE06. The band gap in HSE06 is 4.55 eV, and without phonons nothing is absorbed between the two.", "The transition across r²SCAN's least direct gap, at Γ, is weak: its Kane energy 2|p|²/m is 0.16 eV, as a mean over polarisations. The first transition at that point whose mean Kane energy is 1 eV or more lies 0.91 eV higher.", "Some polarisation reaches 1 per μm at 4.66 eV, and each has done so by 5.12 eV. But they don't all reach it at once until 5.39 eV.", "Up to 12 eV, the mean ε₂, smoothed by 0.1 eV, has peaks of 4.3 at 7.1 eV and 7.1 at 10.1 eV."]}, "run_times": {"this_property": ["HSE06 single point with band energies (13 atoms, 36 k-points, bands at 6 k-points): 17 s on 16 vCPUs (Intel Xeon).", "r²SCAN single point with independent-particle optics (13 atoms, 80 k-points, 126 bands, k·p interpolation between the k-points): 91 s on 4 vCPUs (Intel Xeon).", "r²SCAN single point with independent-particle optics (13 atoms, 80 k-points, 1 k-point for the optics, 43 empty bands): 33 s on 4 vCPUs (Intel Xeon).", "Together these used 13 vCPU-minutes."]}}